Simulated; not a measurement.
{"reaction": "Si(NCO)4 + NH3 → Si(NCO)3(NH2) + HNCO", "what": "Exchange of NCO in tetrakis(isocyanato)silane with NH3, in the gas", "ligands": {"NCO": "isocyanato", "NH2": "amido"}, "about": "Each species is calculated as one uncharged molecule in vacuum, in its lowest form found, whatever its form in a real solid, liquid or vapour. Molecules are chosen to fill series, and some have never been made.", "series": ["Exchange of X in SiX4 with NH3, in the gas", "Exchange of NCO in Si(NCO)4 with a co-reactant, in the gas"], "method": {"program": "The DFT code, in Gaussian basis sets, with all electrons and scalar relativity (X2C).", "structures": "Shapes, conformers and spins were searched with the learned potential OrbMol-v2. The lowest few of each spin were then relaxed in PBE0-D3(BJ), which also gave the harmonic vibrations. That used x2c-TZVPPall on C and H, and the energies' basis on other atoms.", "energies": "Single points on those structures, each with a search for lower electronic states, in x2c-TZVPPall (quadruple zeta from K on) with added diffuse functions, and with no counterpoise correction. Open shells are unrestricted, and so is a singlet where that lowers it. Each species has the spin that is lowest in ωB97M-V, which is the main method. ωB97M(2) is a double hybrid.", "CCSD(T)": "On restricted Hartree–Fock orbitals, in x2c-TZVPPall, plus MP2's change on going to x2c-QZVPPall with added diffuse functions. Hf to Hg instead have cc-pwCVTZ-PP and cc-pwCVQZ-PP, with core potentials. The valence is correlated, with any shells just under it, and the rest is frozen. It isn't extrapolated to a complete basis.", "thermal_terms": "An ideal gas at 1 bar, of rigid rotors with PBE0-D3(BJ)'s unscaled harmonic vibrations. The entropy of modes under about 100 cm⁻¹ is damped by Grimme's formula. Only one conformer counts, so entropies and free energies of floppy molecules are rough. All the methods share these terms, and the spin–orbit shift.", "charges_and_bond_orders": "Intrinsic charges and spin populations come from the DFT code's own form of intrinsic atomic orbitals, and bond orders are Wiberg–Mayer indices in similar orbitals.", "spin_orbit_coupling": "Only degenerate radicals' first-order lowering is counted, from their PBE0 orbitals, or for a free atom from the DFT code's built-in PBE atom."}, "check_against_measurements": "This reaction counts as unchecked, as the check had too few cases like it. On 30 measured exchange enthalpies (nearly all the mean, per ligand, of replacing all of a centre's halides, methyls or hydrides with HF or water), ωB97M-V is off by a mean of 5 kJ/mol (11%), and passes the marks that were set beforehand.", "check_of_the_search": "Of 139 random reactions that were searched again, with 2.5 times the effort and other random starts, 0 of 263 species and 2 of 32 saddles came out over 4 kJ/mol lower. The largest fall in a barrier was 41 kJ/mol (13%). The reaction enthalpies moved by a mean of 0.1 kJ/mol (0.04%). That leaves out 1 whose repeat hadn't ended.", "products_less_reactants": {"enthalpy_at_298_K_kJ_per_mol": {"ωB97M-V": 22.0, "PBE0-D3(BJ)": 23.6, "r²SCAN-D4": 23.2, "ωB97M(2)": 24.4, "CCSD(T)": 24.1}, "agreement": "The 5 values agree on its sign. They span 2 kJ/mol, or 11% of ωB97M-V's.", "its_parts_kJ_per_mol": {"ωB97M-V electronic energy": 27.0, "spin–orbit shift": 0.0, "PBE0-D3(BJ) zero-point energy": -3.1, "heating to 298 K": -1.9}, "PBE0-D3(BJ)_entropy_at_298_K_J_per_mol_K": 31, "ωB97M-V_Gibbs_energy_at_1_bar_kJ_per_mol": {"298 K": 13, "500 K": 5, "700 K": -4}, "D3(BJ)_dispersion's_part_of_PBE0's_value_kJ_per_mol": 1.4}, "barrier": {"path": "One step, in the reactant's spin, in which one molecule of the co-reactant binds to the centre, and passes a hydrogen to the leaving ligand's donor atom. No other mechanism was searched, and one may be faster. Any complex of the two reactants isn't calculated here. Where a Lewis acid meets a base such as NH3 or H2O, the barrier from their complex can be higher by 100 kJ/mol or more.", "search": "It's the lowest found in 40 tries with the learned potential OrbMol-v2, refined in PBE0-D3(BJ). Only the potential's own saddle, which lies close by, was followed downhill to both sides.", "check_against_measurements": "This kind of step is unchecked, as the check had no such case. A check on 9 measured activation energies (of β-hydride elimination from alkyls of B, Al and Ga, and of the decay of SiH4, Si2H6 and GeH4) missed its marks, as only 5 gave a saddle in PBE0. With ωB97M-V added for such saddles, 9 of the same cases give one, and ωB97M-V is off by a mean of 10 kJ/mol (6.3%), and most on Si2H6, whose saddle lies under its products. Its changes between like molecules are 83% off, and too few are clear for a verdict.", "from_the_separate_reactants_to_the_saddle_without_tunnelling": {"enthalpy_at_298_K_kJ_per_mol": {"ωB97M-V": 94.5, "PBE0-D3(BJ)": 93.8, "r²SCAN-D4": 95.1, "ωB97M(2)": 95.2, "CCSD(T)": 96.8}, "agreement": "The 5 values agree on its sign. They span 3 kJ/mol, or 3% of ωB97M-V's.", "its_parts_kJ_per_mol": {"ωB97M-V electronic energy": 93.4, "spin–orbit shift": 0.0, "PBE0-D3(BJ) zero-point energy": 7.7, "heating to 298 K": -6.6}, "PBE0-D3(BJ)_entropy_at_298_K_J_per_mol_K": -169, "ωB97M-V_Gibbs_energy_at_1_bar_kJ_per_mol": {"298 K": 145, "500 K": 178, "700 K": 211}, "D3(BJ)_dispersion's_part_of_PBE0's_value_kJ_per_mol": -15.0}, "saddle_in_PBE0-D3(BJ)": {"imaginary_wavenumber_cm⁻¹": 206, "breaking": [{"bond": "N–H", "length_Å": 1.076, "order": 0.66}, {"bond": "Si–N", "length_Å": 2.456, "order": 0.18}], "forming": [{"bond": "N–H", "length_Å": 1.604, "order": 0.17}, {"bond": "Si–N", "length_Å": 1.84, "order": 0.6}], "moving_hydrogen's_intrinsic_charge_e": 0.36, "centre's_intrinsic_charge_e": 1.63, "atoms_Å": "Si 0.000 0.000 0.000; O 1.002 -3.265 -3.288; C 0.662 -2.632 -2.354; N 0.315 -1.992 -1.402; O 3.499 -0.902 -1.171; C 2.581 -0.458 -0.633; N 1.685 0.068 -0.011; O -0.493 3.259 2.167; C -0.440 2.198 1.699; N -0.416 1.078 1.272; O -1.427 -0.031 -3.521; C -1.168 0.206 -2.423; N -0.962 0.539 -1.277; N -0.658 -1.513 0.813; H -0.400 -2.193 0.020; H -1.657 -1.462 0.986; H -0.188 -1.724 1.688"}}, "rates": {"method": "Transition-state theory for this one path, with no tunnelling or recrossing, for a free precursor molecule in 100 Pa of the co-reactant. It's capped where the step or its reverse would outrun the collisions of hard spheres 5 Å across. Where the two bind by over about 90 kJ/mol, most of the precursor can be held as their complex, and reacts more slowly than this. It's the forward rate alone, in the high-pressure limit, so a small molecule at a reactor's pressure can be far slower, and a surface far faster. The rates aren't checked against measurements, and an error of 10 kJ/mol changes one 8-fold at 300 °C. The methods share their entropies, whose error can be tenfold too, and isn't in the spread.", "200 °C": {"log10_of_the_rate_per_s": {"ωB97M-V": -9.2, "PBE0-D3(BJ)": -9.1, "r²SCAN-D4": -9.3, "ωB97M(2)": -9.3, "CCSD(T)": -9.5}, "spread_across_methods_in_powers_of_ten": 0.3, "in_ωB97M-V": {"set_by": "the saddle", "ΔH_kJ_per_mol": 94, "log10_of_the_prefactor_of_exp(−ΔH/RT)_per_s": 1.2}}, "300 °C": {"log10_of_the_rate_per_s": {"ωB97M-V": -7.3, "PBE0-D3(BJ)": -7.2, "r²SCAN-D4": -7.3, "ωB97M(2)": -7.3, "CCSD(T)": -7.5}, "spread_across_methods_in_powers_of_ten": 0.3, "in_ωB97M-V": {"set_by": "the saddle", "ΔH_kJ_per_mol": 94, "log10_of_the_prefactor_of_exp(−ΔH/RT)_per_s": 1.3}}, "400 °C": {"log10_of_the_rate_per_s": {"ωB97M-V": -5.9, "PBE0-D3(BJ)": -5.9, "r²SCAN-D4": -6.0, "ωB97M(2)": -6.0, "CCSD(T)": -6.1}, "spread_across_methods_in_powers_of_ten": 0.2, "in_ωB97M-V": {"set_by": "the saddle", "ΔH_kJ_per_mol": 94, "log10_of_the_prefactor_of_exp(−ΔH/RT)_per_s": 1.4}}}, "species": [{"species": "Si(NCO)4", "name": "tetrakis(isocyanato)silane", "formula": "C4N4O4Si", "spin": "singlet", "starts_relaxed": {"by the learned potential": 32, "by DFT, until clearly higher": 2}, "in_PBE0-D3(BJ)": {"bonds_to_the_centre": [{"ligand": "NCO", "count": 4, "distances_Å": {"Si–N": 1.683}, "bond_order": 0.78, "relaxed_force_constant_N_per_m": 415, "ligand's_intrinsic_charge_e": -0.42}], "angles_degrees": {"N–Si–N": [107, 111]}, "centre's_charge_e": {"intrinsic": 1.68, "Bader": 3.26}, "dipole_moment_D": 0.01, "highest_filled_level_eV": -9.16, "orbital_gap_eV": 8.43, "zero_point_energy_kJ_per_mol": 151.1, "entropy_at_298_K_J_per_mol_K": 488, "strongest_harmonic_infrared_bands_[cm⁻¹,km/mol]": [[722, 637], [732, 366], [1533, 352], [2394, 838], [2404, 6254]], "atoms_Å": "Si 0.000 0.000 0.000; O -2.829 -2.726 0.544; C -1.898 -2.044 0.434; N -0.908 -1.377 0.336; O 3.928 -0.013 0.540; C 2.783 -0.165 0.432; N 1.608 -0.370 0.336; O -1.004 2.510 2.900; C -0.758 1.894 1.949; N -0.519 1.297 0.940; O -0.085 0.239 -3.957; C -0.123 0.320 -2.801; N -0.180 0.450 -1.612"}}, {"species": "NH3", "name": "ammonia", "formula": "H3N", "smiles": "N", "spin": "singlet"}, {"species": "Si(NCO)3(NH2)", "name": "aminotris(isocyanato)silane", "formula": "C3H2N4O3Si", "spin": "singlet", "starts_relaxed": {"by the learned potential": 32, "by DFT, until clearly higher": 3}, "in_PBE0-D3(BJ)": {"bonds_to_the_centre": [{"ligand": "NCO", "count": 3, "distances_Å": {"Si–N": 1.695}, "bond_order": 0.77, "relaxed_force_constant_N_per_m": 394, "ligand's_intrinsic_charge_e": -0.43}, {"ligand": "NH2", "count": 1, "distances_Å": {"Si–N": 1.683}, "bond_order": 0.91, "relaxed_force_constant_N_per_m": 455, "ligand's_intrinsic_charge_e": -0.34}], "angles_degrees": {"N–Si–N": [104, 106, 109, 111, 112, 116]}, "centre's_charge_e": {"intrinsic": 1.65, "Bader": 3.23}, "dipole_moment_D": 3.04, "highest_filled_level_eV": -8.3, "orbital_gap_eV": 7.59, "zero_point_energy_kJ_per_mol": 182.0, "entropy_at_298_K_J_per_mol_K": 473, "strongest_harmonic_infrared_bands_[cm⁻¹,km/mol]": [[700, 417], [849, 228], [1517, 197], [2393, 4675], [2447, 436]], "atoms_Å": "Si 0.000 0.000 0.000; O -3.463 0.643 -1.794; C -2.370 0.474 -1.439; N -1.226 0.308 -1.130; O 3.748 0.003 -1.322; C 2.606 0.002 -1.104; N 1.423 0.004 -0.929; O -0.350 -3.878 0.657; C -0.262 -2.721 0.659; N -0.178 -1.527 0.720; N -0.051 1.118 1.256; H -0.022 2.111 1.105; H 0.215 0.860 2.190"}}, {"species": "HNCO", "name": "isocyanic acid", "formula": "CHNO", "smiles": "N=C=O", "spin": "singlet"}], "run_times": ["search over shapes, conformers and spins, with the learned potential OrbMol-v2, 4 runs (4 to 13 atoms): 11 to 75 s each on 4 vCPUs (AMD EPYC).", "PBE0-D3(BJ) relaxations and vibrations, in the DFT code, 2 runs (13 atoms): 137 to 228 s each on 8 vCPUs (AMD EPYC).", "single points in four functionals, with PBE0's charges and bond orders, in the DFT code, 3 runs (13 to 17 atoms): 70 to 122 s each on 8 vCPUs (AMD EPYC).", "PBE0-D3(BJ) relaxations and vibrations, in the DFT code, 2 runs (4 atoms): 7 to 28 s each on 4 vCPUs (AMD EPYC).", "single points in four functionals, with PBE0's charges and bond orders, in the DFT code, 2 runs (4 atoms): 15 to 16 s each on 4 vCPUs (AMD EPYC).", "CCSD(T) in a triple-zeta basis, and MP2 in a quadruple-zeta one, in the DFT code, 2 runs (13 atoms): 244 to 434 s each on 16 vCPUs (AMD EPYC).", "CCSD(T) in a triple-zeta basis, and MP2 in a quadruple-zeta one, in the DFT code, 2 runs (4 atoms): 3 to 8 s each on 4 vCPUs (AMD EPYC).", "search for the saddle point, with the learned potential OrbMol-v2 (17 atoms): 579 s on 4 vCPUs (AMD EPYC).", "PBE0-D3(BJ) saddle search and vibrations, in the DFT code (17 atoms): 185 s on 8 vCPUs (AMD EPYC).", "CCSD(T) in a triple-zeta basis, and MP2 in a quadruple-zeta one, in the DFT code (17 atoms): 23 s on one H200."]}